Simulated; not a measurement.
{"formula": "MgRh3C", "space_group": "Pm-3m", "property": "orbital make-up of the electronic states", "method": {"name": "r²SCAN, with Löwdin's projections of the states", "program": "our DFT code", "known_error": "In our tests on 61 crystals, our DFT code and VASP agreed within 0.05 eV on a centre and 1 point on a share nine times in ten, but another choice of orbitals often changes a share by 10 to 60% of itself, and typically moves a centre by 0.1 eV, or by 0.3 for an early metal's d and 0.7 for a metal's p."}, "notes": ["Our DFT code projects the states on free atoms' orbitals, made orthogonal by Löwdin's method, and our own script averages over energy, so counts and shares are approximate.", "A shell's centre is the mean energy of the middle 80% of its filled states, over all its element's atoms, and its marks are the means around their 10% and 90% points. Its count includes its share of the bonds, so a formally empty shell has one too.", "Energies are from the Fermi level, and states are counted down to −12 eV, or −17 for C 2p. A shell may have gaps between its marks, so its centre is a mean and needn't be a level. Weight in a distant band can pull a mark far out, and the centre too.", "Densities of states are of both spins, and are converged to about 5%, except beside narrow peaks and in dips. Those at the Fermi level are averaged over about 0.1 eV, so beside a steep edge they take in its tail.", "The rest of the states lies in shells that aren't named, such as most elements' outer s, or in no orbital, as between the atoms. Most metals' empty p shells aren't projected on, so their neighbours' counts and shares take in part of that weight."], "structure": {"cell": {"a": 4.035}, "sites": [["Mg", "1a", 0, 0, 0], ["Rh", "3c", 0, 0.5, 0.5], ["C", "1b", 0.5, 0.5, 0.5]], "relaxed_in": "r²SCAN", "starting_structure": "a calculated one, made by putting other elements into a structure from the Materials Project or the Crystallography Open Database and relaxing it with the learned potential PET-OMat"}, "values": {"filled_shells": {"Rh 4d": {"electrons_per_atom": 8.2, "centre_eV": -2.69, "lower_mark_eV": -5.5, "upper_mark_eV": -0.8}, "C 2p": {"electrons_per_atom": 3.2, "centre_eV": -5.91, "lower_mark_eV": -7.6, "upper_mark_eV": -2.7}}, "states_at_the_fermi_level_per_eV_per_atom": 0.69, "mean_states_per_eV_per_atom_in_ranges_from_the_fermi_level": {"−1.5 to 0 eV": 0.92, "−0.3 to 0 eV": 0.63, "0 to 0.3 eV": 0.63, "0 to 1.5 eV": 0.46}, "shares_at_the_fermi_level_percent": {"Rh 4d": 93, "C 2p": 1, "the rest": 6}, "states_at_the_fermi_level_per_eV_per_atom_of_its_element": {"Rh 4d": 1.08, "C 2p": 0.031}}, "ground_state": {"method": "r²SCAN", "program": "our DFT code", "energy_above_hull_meV_per_atom": 0, "magnetic_order": "none"}, "notes_on_the_results": {"notes": ["Within 1.5 eV of the Fermi level the density of states, per eV and atom and averaged over about 0.1 eV, is highest (1.49) at −1.05 eV. It stays above half of that from −2.63 to −0.73 eV, which reaches beyond those 1.5 eV. Within 1.5 eV of the Fermi level it is lowest (0.061) at +0.50 eV."]}, "run_times": {"this_property": ["Our DFT code, r²SCAN single point with density of states (5 atoms, 9×9×9 k-mesh, 16×16×16 k-mesh for the density of states): 11 s on 4 vCPUs (AMD EPYC)."]}}